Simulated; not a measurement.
{"formula": "Mn5Pd4Pt", "space_group": "Pmmm", "property": "magnetic ground state among collinear orders", "method": {"name": "r²SCAN", "program": "dft", "known_error": "On metals of V to Ni other than oxides and halides in our tests, it told rightly whether a magnet has a net moment or is an antiferromagnet in 82 of 96, made strong magnets' net moments 14% too large on average, and gave moments to 13 of 22 that have no magnetic order. Its competing phases and elements may have used any of our builds. Put on one zero, their energies agreed within 0.13 meV per atom in nine of ten, but about one magnetic run in fifty ended in another state."}, "notes": ["The moments are spins alone, and a site's is that within a sphere whose radius is about 0.4 of its atom's shortest bond.", "A label such as Mn1 counts that element's sites, in the structure's order.", "The values with spin–orbit coupling rest on a further run, with no atom moved and the spins started along c. All the others leave it out.", "Plain r²SCAN's moments in the antiferromagnetic metals that we tested were about right where the measured ones are large, but 1 to 2 μB too high where those are about 2 μB or less. Plain r²SCAN also gives moments, small or large, to many metals that have no magnetic order.", "r²SCAN's large moments on Mn made several metals' volumes over 5% too large in our tests."], "caution": "Some of these results are doubtful; see the notes after them.", "structure": {"cell": {"a": 2.842, "b": 3.633, "c": 14.227}, "sites": [["Mn", "1a", 0, 0, 0], ["Mn", "2q", 0, 0, 0.2], ["Mn", "2q", 0, 0, 0.4006], ["Pd", "2t", 0.5, 0.5, 0.1], ["Pd", "2t", 0.5, 0.5, 0.2995], ["Pt", "1h", 0.5, 0.5, 0.5]], "relaxed_in": "r²SCAN", "starting_structure": "a calculated one from the Alexandria database"}, "values": {"magnetic_order": "antiferromagnetic", "kind_of_order_is_decided_in_this_method": true, "net_moment_μB_per_formula_unit": 0.0, "site_moments_μB": {"Mn1": [4.12, -4.12], "Mn2": [4.12, -4.12], "Mn3": [4.07, -4.07]}, "with_spin_orbit": {"sizes_of_spin_moments_μB": {"Mn": 4.1}}, "without_it_on_the_same_k_points": {"sizes_of_spin_moments_μB": {"Mn": 4.1}}, "list_of_orders": [{"order": "the ground state's order (spins opposed in all of the Mn3–Mn3 pairs at 2.84 Å, all of the Mn1–Mn2 pairs at 2.85 Å and all of the Mn2–Mn3 pairs at 2.85 Å)", "energy_meV_per_magnetic_atom": -233}, {"order": "spins opposed in 2/3 of the Mn3–Mn3 pairs at 2.84 Å, all of the Mn1–Mn2 pairs at 2.85 Å and all of the Mn2–Mn3 pairs at 2.85 Å", "energy_meV_per_magnetic_atom": -214}, {"order": "spins opposed in all of the Mn3–Mn3 pairs at 2.84 Å, all of the Mn1–Mn2 pairs at 2.85 Å and none of the Mn2–Mn3 pairs at 2.85 Å", "energy_meV_per_magnetic_atom": -158}, {"order": "parallel spins", "energy_meV_per_magnetic_atom": 0}]}, "ground_state": {"method": "r²SCAN", "program": "dft", "energy_above_hull_meV_per_atom": 0}, "notes_on_the_results": {"notes": ["By their coarse meshes of k-points, the list's energies can be several meV off.", "The crystal's relaxation began in space group P4/mmm with 10 atoms in the primitive cell, and didn't keep that symmetry.", "Spins are opposed in all of the Mn3–Mn3 pairs at 2.84 Å and in all of the Mn1–Mn1 pairs at 2.84 Å.", "This is the lowest state found from 51 collinear starts. The list's distances and energies, per Mn, are from rougher runs with fewer k-points, on one structure close to the final one. With the two compared states relaxed and with the full k-points, this state lies 182 meV per Mn below parallel spins. The list leaves out further states, from −107 up."]}}